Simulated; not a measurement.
{"formula": "Ca11Al14O32", "space_group": "C2", "property": "surface energy and band edges", "of": {"face": "(0 0 1)", "terminations": ["half a plane of O, with O at 1.03 Å beneath it as cut", "O, with CaO at 0.41 Å, Al at 0.51 Å, CaO at 0.62 Å, half a plane of O at 0.72 Å and Al at 1.24 Å beneath it as cut"]}, "method": {"name": "r²SCAN on a slab", "program": "dft"}, "notes": ["The cut isn't flat, but goes round some atoms.", "The cut breaks 9.8 Ca–O (2.33 to 2.51 Å) and 3.9 Al–O (1.76 to 1.78 Å) bonds per nm², for the two new faces together.", "The slab's two sides differ, so its energy and stress are their means, and any pair of numbers is in the order of the terminations.", "The slab is bare and stoichiometric. A learned potential (PET-OMat) chose its cut.", "The remaining notes are on the crystal's structure and ground state.", "The gap in r²SCAN is typically 20 to 30% too narrow, by our tests."], "caution": "Some of these results are doubtful; see the notes after them.", "structure": {"cell": {"a": 16.972, "b": 11.986, "c": 11.945, "beta": 134.74}, "sites": [["Ca", "2a", 0, 0, 0], ["Ca", "2a", 0, 0.4742, 0], ["Ca", "2b", 0, 0.7275, 0.5], ["Ca", "4c", 0.1124, 0.8637, 0.8609], ["Ca", "4c", 0.1338, 0.3558, 0.3882], ["Ca", "4c", 0.2477, 0.1111, 0.6321], ["Ca", "4c", 0.2499, 0.6098, 0.8871], ["Al", "2a", 0, 0.7359, 0], ["Al", "2b", 0, 0.9886, 0.5], ["Al", "4c", 0.017, 0.5936, 0.2498], ["Al", "4c", 0.0176, 0.1269, 0.2868], ["Al", "4c", 0.1255, 0.3592, 0.8735], ["Al", "4c", 0.2263, 0.8772, 0.2124], ["Al", "4c", 0.2325, 0.8434, 0.7496], ["Al", "4c", 0.2492, 0.6098, 0.6251], ["O", "4c", 0.0325, 0.2602, 0.7382], ["O", "4c", 0.0434, 0.4652, 0.8492], ["O", "4c", 0.0556, 0.6449, 0.1548], ["O", "4c", 0.0622, 0.0582, 0.4525], ["O", "4c", 0.0644, 0.6787, 0.748], ["O", "4c", 0.0683, 0.0458, 0.8844], ["O", "4c", 0.0948, 0.8274, 0.034], ["O", "4c", 0.1008, 0.8968, 0.6555], ["O", "4c", 0.1475, 0.5534, 0.436], ["O", "4c", 0.1497, 0.1633, 0.3613], ["O", "4c", 0.1805, 0.4235, 0.2456], ["O", "4c", 0.1918, 0.0145, 0.2232], ["O", "4c", 0.1926, 0.7106, 0.6571], ["O", "4c", 0.2148, 0.4128, 0.8607], ["O", "4c", 0.2174, 0.3052, 0.0659], ["O", "4c", 0.2189, 0.2957, 0.6302]], "relaxed_in": "r²SCAN", "starting_structure": "a calculated one from the Materials Project", "slab": {"atoms": 171, "thickness_A": 25.5, "surface_cell": {"a": 10.39, "b": 10.39, "gamma": 109.5}}}, "values": {"mean_surface_energy_J_per_m2": null, "ionisation_energy_eV": null, "electron_affinity_eV": null}, "ground_state": {"method": "r²SCAN", "program": "dft", "energy_above_hull_meV_per_atom": 14, "magnetic_order": "none"}, "notes_on_the_results": {"notes": ["As cut, the slab has an electric field inside, from a polar cut or from charge that passes between its sides, and it wasn't relaxed. Another termination of this face needn't have one. Such a field tilts a slab's levels, and makes its energy depend on its thickness. So its figures are unreliable, and none is given as a value."], "on_the_method": {"known_error": "None applies, since it gives no value."}}, "run_times": {"this_property": ["The learned potential PET-OMat, first guess at the structure, which DFT may not use (57 atoms): 12 s on 4 vCPUs (Intel Xeon).", "The learned potential PET-OMat, screening and relaxations of candidate slabs, 7 runs: from 2.3 min (at most 128 atoms, 1 face) to 16 min (at most 200 atoms, 6 faces) on 16 vCPUs, summing to 48 min.", "r²SCAN single point, 29 runs: from 11 s (57 atoms, 12 k-points) to 15 min (171 atoms, 36 k-points, cell with vacuum) on 16 vCPUs (AMD EPYC), summing to 2.2 h.", "r²SCAN single point (57 atoms, 12 k-points): 14 s on 16 vCPUs (AMD EPYC).", "r²SCAN single point (57 atoms, 16 k-points): 65 s on 4 vCPUs (Intel Xeon 6975P-C).", "r²SCAN relaxation in a fixed cell, 4 runs (cell with vacuum): from 68 s (114 atoms, 4 k-points, 7 steps) to 6.2 min (171 atoms, 9 k-points, 7 steps) on 16 vCPUs (AMD EPYC), summing to 12 min.", "r²SCAN single point with band energies, 3 runs: from 11 s (57 atoms, 2×2×2 k-mesh, bands at 1 k-point) to 6.5 min (171 atoms, 9 k-points, bands at 14 k-points, cell with vacuum) on 16 vCPUs (AMD EPYC), summing to 10 min.", "HSE06 single point (57 atoms, 2×2×2 k-mesh): 27 s on 32 vCPUs (Intel Xeon).", "HSE06 single point (114 atoms, 4 k-points, cell with vacuum): 3.4 min on 16 vCPUs (AMD EPYC).", "Together these used 55 vCPU-hours.", "These runs were for 7 cuts of its faces together."]}}